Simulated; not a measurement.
{"formula": "Ba2ZnGeN", "space_group": "P2_1/m", "property": "plasma frequency and Fermi velocity", "method": {"name": "r²SCAN+rVV10", "program": "The DFT code and BoltzTraP2 26.3.1", "known_error": "In our tests on 28 metals, its plasma frequencies missed the measured ones by 13% in the median and were mostly too high, most of all in the magnets Fe and FeSn, at 1.7 and 2.6 times the measured."}, "notes": ["BoltzTraP2 interpolated the bands from 1572 irreducible k-points. The sums over the Fermi surface are at 300 K, without spin–orbit coupling. The plasma frequency is Drude's, unscreened. All electrons are taken to have one mean free path λ, which isn't calculated. Correlations that make electrons heavier are left out.", "These are the figures of the magnetic order that is given, and can change much with that order."], "caution": "Some of these results are doubtful; see the notes after them.", "structure": {"cell": {"a": 7.41, "b": 3.987, "c": 9.437, "beta": 108.91}, "sites": [["Ba", "2e", 0.1861, 0.25, 0.3772], ["Ba", "2e", 0.2025, 0.25, 0.9638], ["Zn", "2e", 0.5487, 0.25, 0.7555], ["Ge", "2e", 0.6694, 0.25, 0.3015], ["N", "2e", 0.8214, 0.25, 0.8303]], "relaxed_in": "r²SCAN+rVV10", "starting_structure": "a calculated one from the Alexandria database"}, "values": {"plasma_frequency_eV": 2.29, "rms_fermi_velocity_1e5_m_per_s": 4.01, "resistivity_times_mean_free_path_1e-16_ohm_m2": 46.3, "lowest_plasma_frequency_eV": 0.61, "highest_plasma_frequency_eV": 3.83, "resistivity_times_mean_free_path_along_best_axis_1e-16_ohm_m2": 18.5, "resistivity_times_mean_free_path_along_worst_axis_1e-16_ohm_m2": 268, "spin_polarisation_of_current_percent": 9}, "ground_state": {"method": "r²SCAN+rVV10", "program": "dft", "energy_above_hull_meV_per_atom": 62, "magnetic_order": "ferromagnetic", "kind_of_order_is_decided_in_this_method": false}, "notes_on_the_results": {"notes": ["The plasma frequency is 3.83 eV along b, 0.84 at 2° from c and 0.61 at 2° from the normal to the bc plane, with a root mean square of 2.29.", "The resistivity times λ is 18.5 × 10⁻¹⁶ Ω m² along b, 141 at 5° from c and 268 at 5° from the normal to the bc plane, with a harmonic mean of 46.3.", "The mean plasma frequency is 1.69 eV for the majority spin and 1.55 eV for the minority spin, which add in squares. In these sums the two spins have 0.07 and 0.26 states per eV and atom, with root-mean-square velocities of 6.48 and 3.04 × 10⁵ m/s. With one relaxation time, the current's spin polarisation is 9%, in favour of the majority spin.", "Its free electrons move almost only along one direction. Such a metal often opens a gap by a Peierls distortion, which needs a larger cell or less symmetry than the relaxation allows.", "The remaining notes are on the crystal's structure and ground state.", "The magnetic order is undecided, since the lowest states are too close to rank with confidence. DFT often gives a metal weak moments that the real one lacks, so this one's may not be real."]}, "run_times": {"this_property": ["r²SCAN+rVV10 single point with band energies, 8 runs (10 atoms, 336 k-points, spin-polarised): from 30 s (bands at 88 k-points) to 68 s (bands at 786 k-points) on 16 vCPUs (AMD EPYC), summing to 6.5 min.", "BoltzTraP2, band interpolation and Boltzmann transport, 4 runs (10 atoms, 9 bands): from 4 s (88 irreducible k-points) to 14 s (1,572 irreducible k-points) on 4 vCPUs (AMD EPYC), summing to 28 s.", "Together these used 1.8 vCPU-hours."]}}